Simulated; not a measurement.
{"material": "amorphous SiO₂/largely crystalline HfO₂ with an oxide layer of 75% W and 25% Pb", "family": "dipole layers between amorphous silica and largely crystalline hafnia", "design": {"dopant": "Pb", "codopant": "W", "share": 75}, "added_cations_1e14_per_cm2": {"Pb": 1.81, "W": 5.44}, "method": "Learned potentials made this structure. NEP89 quenched the two films, and PET-MAD relaxed them, and then, with every mass set to 25 u, melted the middle of the stack at 5000 K, held it at 3200 K for 4.5 ps, cooled it to 1400 K in 9 ps and then to 100 K, and relaxed it. r²SCAN at 500 eV (PAW, Γ point, dipole correction) then relaxed it for up to 12 steps, towards 0.12 eV/Å. Atoms tagged 0 stayed where the potentials put them, and those tagged 2 moved as one body. The undoped stacks' and crystalline oxides' values were calculated beforehand in the DFT code, with the same PAW files. A threshold shift is the vacuum step of a blank, which is the same stack with a layer of HfO₂, less this stack's.", "check_against_measurements": "This method missed its check: for six elements, differences between mean shifts were 0.32 V off, where 0.25 was allowed and predicting no change gives 0.44. That supports a large change's direction, and not its size. The other quantities are unchecked. No measured shift was compared for Pb. No measured shift was compared for W.", "limits": "There is no silicon channel, gate metal or fixed charge, and the layer was put at the interface by hand. The potentials have no explicit long-range electrostatics. PET-MAD's energies favour large dipoles more than r²SCAN's do, so it probably exaggerates differences between layers. The slab's free faces can set its gap. The melt's height is fixed by an assumed volume for each oxide, which the added thickness mostly repeats.", "note": "This is one small glass. Its step scatters from glass to glass by 0.6 to 1.2 V, depending on the layer, so only the mean of many is a prediction. A state's shares are as the DFT code divides it among the atoms, and another division would give other shares.", "zero_of_the_shifts": "The blank only adds HfO₂ to HfO₂, which should shift nothing, yet its vacuum step lies 0.26 ± 0.05 V from that of the stack with no layer, for an unknown cause. So the zero of these shifts is unsure by about that much, and those from the blank were mostly more negative than the measured ones.", "threshold_shift_of_all_cells_V": {"mean": -0.523, "standard_error": 0.065, "cells": 128, "mean_from_the_stack_with_no_layer": -0.258}, "r2SCAN": {"vacuum_step_hafnia_less_silica_eV": -0.608, "slab_gap_eV": 2.391, "highest_filled_state_shares": {"O": 0.73, "Si": 0.0, "Hf": 0.04, "W": 0.03, "Pb": 0.2}, "lowest_empty_state_shares": {"O": 0.37, "Si": 0.01, "Hf": 0.02, "W": 0.59, "Pb": 0.01}, "threshold_shift_V": -1.082, "largest_force_left_eV_per_angstrom": 0.063, "dopants": {"Pb": {"effective_coordination_number": 4.88, "oxygen_bond_angstrom": 2.409, "share_of_its_oxygens_on_Si": 0.0, "share_of_its_oxygens_on_Hf": 0.78}, "W": {"effective_coordination_number": 4.43, "oxygen_bond_angstrom": 1.836, "share_of_its_oxygens_on_Si": 0.22, "share_of_its_oxygens_on_Hf": 0.52}}, "Si_O_Si_bridges": 45, "oxygens_on_one_Si": 6, "O_O_bonds": 0}, "structure_from_the_learned_potentials": {"cell_angstrom": [10.5, 10.5, 30.0], "elements": "O O O O O O O O O Si O O Si Si O Si Si Si O O O O O O O Si O O O O O Si O O O O O O O O O O Si Si Si O Si O O O Si O O O Si Si O O Si Si Si O Si O Si Si O O Si O Si Si O Hf O O O O O O O Hf Hf O O O Hf Hf O Hf O O O Hf Hf O Hf O O O Hf O O O O O O Hf O O O O Hf O O Hf O Hf Hf O O O O Hf O Hf O O O O O Hf O Hf Hf O Hf Hf O Hf O Hf O O O O O O O O W O Pb O O Pb W O W O O O W O O W O O O W O O", "tags": "1001000100101011101011011101100011011110001100100000001011101111101100002221211212211121211222111111121212112122211111221221121112222212212221221111111111111111111111111111", "positions_angstrom": [[2.278, 2.583, 10.038], [7.977, 2.748, 6.683], [0.426, 9.484, 7.265], [2.578, 9.936, 12.251], [2.584, 2.646, 5.555], [4.185, 0.449, 6.016], [9.515, 9.741, 5.078], [1.511, 5.743, 9.612], [2.039, 4.202, 7.582], [7.746, 1.691, 7.878], [0.081, 9.817, 12.135], [6.371, 1.012, 7.422], [3.191, 1.902, 8.874], [0.568, 9.525, 5.639], [4.367, 2.181, 21.08], [5.094, 4.329, 8.997], [1.32, 5.909, 11.195], [9.56, 9.828, 8.053], [6.241, 10.27, 10.223], [1.297, 8.131, 5.141], [8.337, 6.1, 10.006], [3.945, 0.632, 9.51], [8.597, 4.931, 5.441], [10.313, 6.232, 11.658], [7.415, 2.05, 9.46], [2.163, 2.911, 11.63], [0.085, 3.268, 6.053], [4.184, 5.516, 12.346], [4.923, 0.379, 19.326], [8.351, 9.051, 7.298], [9.152, 0.88, 7.883], [5.559, 10.349, 6.674], [3.628, 2.902, 12.336], [7.845, 6.182, 12.65], [2.138, 6.81, 7.317], [8.557, 0.452, 11.158], [9.878, 9.378, 9.556], [4.366, 2.971, 8.393], [1.61, 4.434, 11.828], [9.245, 4.48, 8.025], [2.243, 1.184, 7.708], [7.773, 6.522, 7.392], [8.813, 6.689, 11.408], [3.182, 8.516, 11.741], [9.147, 3.828, 6.517], [1.614, 5.299, 5.259], [4.774, 4.025, 12.116], [8.038, 7.598, 5.056], [1.598, 0.23, 5.306], [6.657, 4.666, 8.652], [1.607, 3.85, 6.063], [4.051, 5.562, 8.575], [10.165, 6.702, 6.421], [6.602, 9.758, 5.535], [7.126, 1.043, 10.73], [1.216, 6.734, 5.982], [1.292, 1.751, 12.36], [4.052, 8.016, 13.019], [4.87, 9.818, 9.465], [2.69, 1.112, 6.138], [3.98, 6.513, 13.58], [2.129, 7.279, 11.565], [9.405, 9.615, 11.078], [4.083, 8.713, 10.391], [1.249, 0.192, 12.807], [8.066, 5.465, 8.573], [5.205, 4.04, 10.582], [6.742, 8.685, 13.499], [8.619, 6.443, 6.02], [5.19, 9.317, 7.906], [2.451, 5.576, 8.33], [8.099, 9.102, 5.686], [5.643, 3.967, 23.127], [4.173, 7.468, 24.514], [2.877, 2.221, 24.889], [7.059, 5.709, 21.257], [5.32, 9.218, 24.94], [9.559, 5.769, 20.84], [7.149, 1.205, 15.0], [8.172, 3.969, 22.937], [6.978, 9.291, 17.585], [6.759, 5.718, 23.418], [1.509, 2.221, 23.414], [6.039, 5.126, 17.438], [9.58, 2.215, 21.404], [7.513, 0.767, 19.197], [1.51, 9.22, 23.412], [0.78, 9.351, 19.625], [0.071, 2.218, 24.941], [3.238, 7.417, 20.804], [2.713, 6.038, 14.42], [2.878, 9.222, 24.887], [2.876, 5.724, 24.888], [4.173, 0.468, 24.517], [8.409, 7.804, 17.442], [10.17, 0.691, 19.346], [5.887, 2.188, 19.609], [1.319, 2.162, 17.612], [4.751, 3.907, 19.31], [7.279, 3.862, 15.322], [8.658, 0.576, 20.885], [2.923, 7.47, 22.93], [4.797, 7.41, 19.223], [5.318, 5.717, 24.94], [4.407, 5.706, 21.025], [8.127, 5.72, 24.893], [7.057, 2.249, 21.282], [8.635, 3.918, 20.886], [0.393, 3.97, 23.128], [7.113, 9.167, 21.112], [0.394, 7.47, 23.127], [0.071, 9.219, 24.94], [9.424, 7.469, 24.52], [9.715, 9.265, 21.07], [1.774, 2.305, 21.132], [5.892, 9.098, 19.492], [1.978, 7.745, 19.279], [7.533, 0.869, 17.118], [4.172, 3.967, 24.518], [8.173, 0.469, 22.935], [1.871, 9.242, 21.335], [8.129, 2.221, 24.894], [8.174, 7.468, 22.935], [3.285, 3.981, 20.876], [1.907, 5.698, 21.242], [6.76, 2.22, 23.42], [4.414, 9.12, 21.041], [8.637, 2.544, 17.182], [7.909, 7.238, 15.479], [2.923, 0.47, 22.931], [5.645, 0.47, 23.128], [9.426, 0.468, 24.518], [0.394, 0.469, 23.124], [1.508, 5.721, 23.414], [5.869, 5.656, 19.572], [5.32, 2.218, 24.944], [6.761, 9.219, 23.417], [3.419, 0.387, 20.886], [5.647, 7.468, 23.126], [9.423, 3.969, 24.521], [8.129, 9.222, 24.892], [8.576, 7.509, 20.823], [2.92, 3.97, 22.933], [0.07, 5.72, 24.942], [5.334, 6.425, 14.521], [10.454, 5.428, 14.495], [10.375, 7.533, 16.374], [1.372, 8.173, 14.671], [2.212, 3.811, 19.174], [1.336, 9.704, 17.214], [0.439, 9.404, 15.782], [1.682, 5.372, 16.735], [0.661, 5.754, 19.108], [9.714, 8.071, 18.922], [7.38, 3.913, 19.226], [3.228, 3.603, 17.197], [0.887, 2.178, 19.324], [5.945, 3.876, 13.202], [7.541, 4.111, 17.138], [6.594, 1.694, 12.127], [0.93, 0.149, 14.44], [9.219, 9.793, 16.292], [7.207, 2.546, 13.782], [8.657, 5.507, 17.305], [7.345, 7.234, 19.144], [6.971, 7.094, 14.013], [8.813, 2.793, 13.314], [2.12, 0.454, 19.408], [10.12, 3.48, 19.377], [1.08, 6.353, 15.365], [8.611, 8.276, 11.477], [6.115, 2.219, 17.47]]}, "structure_after_r2SCAN": {"cell_angstrom": [10.5, 10.5, 30.0], "elements": "O O O O O O O O O Si O O Si Si O Si Si Si O O O O O O O Si O O O O O Si O O O O O O O O O O Si Si Si O Si O O O Si O O O Si Si O O Si Si Si O Si O Si Si O O Si O Si Si O Hf O O O O O O O Hf Hf O O O Hf Hf O Hf O O O Hf Hf O Hf O O O Hf O O O O O O Hf O O O O Hf O O Hf O Hf Hf O O O O Hf O Hf O O O O O Hf O Hf Hf O Hf Hf O Hf O Hf O O O O O O O O W O Pb O O Pb W O W O O O W O O W O O O W O O", "tags": "1001000100101011101011011101100011011110001100100000001011101111101100002221211212211121211222111111121212112122211111221221121112222212212221221111111111111111111111111111", "positions_angstrom": [[2.392, 2.642, 10.026], [7.977, 2.748, 6.683], [0.426, 9.484, 7.265], [2.683, 9.944, 12.123], [2.584, 2.646, 5.555], [4.185, 0.449, 6.016], [9.515, 9.741, 5.078], [1.504, 5.75, 9.594], [2.039, 4.202, 7.582], [7.746, 1.691, 7.878], [0.164, 9.853, 12.115], [6.371, 1.012, 7.422], [3.236, 1.911, 8.847], [0.568, 9.525, 5.639], [4.912, 2.176, 20.921], [5.095, 4.31, 8.967], [1.373, 5.932, 11.178], [9.56, 9.828, 8.053], [6.298, 10.28, 10.194], [1.297, 8.131, 5.141], [8.366, 6.125, 9.989], [3.996, 0.65, 9.49], [8.597, 4.931, 5.441], [10.374, 6.278, 11.624], [7.439, 2.068, 9.448], [2.263, 2.96, 11.619], [0.085, 3.268, 6.053], [4.471, 5.576, 12.216], [5.471, 0.373, 19.174], [8.351, 9.051, 7.298], [9.152, 0.88, 7.883], [5.559, 10.349, 6.674], [3.695, 2.976, 12.389], [7.918, 6.16, 12.617], [2.138, 6.81, 7.317], [8.615, 0.459, 11.123], [9.91, 9.368, 9.544], [4.384, 2.972, 8.3], [1.697, 4.473, 11.811], [9.245, 4.48, 8.025], [2.243, 1.184, 7.708], [7.773, 6.522, 7.392], [8.868, 6.706, 11.388], [3.284, 8.505, 11.687], [9.147, 3.828, 6.517], [1.614, 5.299, 5.259], [4.906, 4.015, 12.09], [8.038, 7.598, 5.056], [1.598, 0.23, 5.306], [6.657, 4.666, 8.652], [1.607, 3.85, 6.063], [4.051, 5.562, 8.575], [10.165, 6.702, 6.421], [6.602, 9.758, 5.535], [7.179, 1.053, 10.717], [1.216, 6.734, 5.982], [1.391, 1.77, 12.286], [4.196, 8.033, 12.942], [4.921, 9.833, 9.455], [2.69, 1.112, 6.138], [4.172, 6.519, 13.476], [2.229, 7.271, 11.529], [9.471, 9.63, 11.074], [4.164, 8.689, 10.333], [1.387, 0.214, 12.712], [8.066, 5.465, 8.573], [5.215, 3.909, 10.526], [6.886, 8.647, 13.515], [8.619, 6.443, 6.02], [5.19, 9.317, 7.906], [2.451, 5.576, 8.33], [8.099, 9.102, 5.686], [6.235, 3.963, 22.955], [4.765, 7.464, 24.342], [3.469, 2.217, 24.717], [7.623, 5.655, 21.085], [5.912, 9.213, 24.768], [10.114, 5.782, 20.667], [7.563, 1.236, 14.834], [8.764, 3.965, 22.765], [7.427, 9.293, 17.448], [7.351, 5.713, 23.245], [2.1, 2.216, 23.242], [6.541, 5.141, 17.292], [10.174, 2.209, 21.157], [8.062, 0.794, 19.012], [2.102, 9.215, 23.24], [1.34, 9.354, 19.451], [0.663, 2.213, 24.769], [3.787, 7.415, 20.63], [2.879, 5.937, 14.19], [3.47, 9.218, 24.714], [3.468, 5.719, 24.716], [4.765, 0.463, 24.345], [8.857, 7.806, 17.324], [10.688, 0.675, 19.141], [6.422, 2.19, 19.456], [1.81, 2.132, 17.49], [5.289, 3.905, 19.163], [7.686, 3.908, 15.142], [9.205, 0.569, 20.707], [3.515, 7.465, 22.757], [5.317, 7.4, 19.063], [5.91, 5.713, 24.767], [4.964, 5.706, 20.876], [8.719, 5.716, 24.721], [7.639, 2.249, 21.107], [9.179, 3.934, 20.706], [0.985, 3.966, 22.955], [7.693, 9.185, 20.941], [0.986, 7.466, 22.954], [0.663, 9.215, 24.768], [10.016, 7.465, 24.347], [10.299, 9.275, 20.929], [2.306, 2.312, 20.949], [6.418, 9.078, 19.35], [2.517, 7.752, 19.102], [7.995, 0.865, 16.954], [4.764, 3.962, 24.345], [8.765, 0.465, 22.763], [2.452, 9.235, 21.158], [8.721, 2.217, 24.722], [8.766, 7.464, 22.763], [3.839, 3.984, 20.698], [2.468, 5.695, 21.06], [7.352, 2.215, 23.247], [4.984, 9.108, 20.893], [9.104, 2.544, 16.944], [8.159, 7.209, 15.421], [3.514, 0.465, 22.759], [6.237, 0.465, 22.955], [10.017, 0.464, 24.346], [0.986, 0.465, 22.951], [2.1, 5.716, 23.241], [6.4, 5.647, 19.421], [5.911, 2.214, 24.772], [7.353, 9.214, 23.245], [3.98, 0.369, 20.71], [6.239, 7.464, 22.954], [10.015, 3.964, 24.349], [8.72, 9.217, 24.72], [9.153, 7.537, 20.661], [3.512, 3.965, 22.761], [0.662, 5.715, 24.77], [5.452, 6.44, 14.52], [10.613, 5.426, 14.337], [10.741, 7.512, 16.259], [1.7, 8.118, 14.54], [2.734, 3.809, 19.006], [1.805, 9.648, 17.068], [0.847, 9.364, 15.667], [1.932, 5.212, 16.497], [1.206, 5.757, 18.944], [10.205, 8.115, 18.768], [7.91, 3.906, 19.043], [3.64, 3.522, 16.997], [1.36, 2.175, 19.21], [6.06, 3.858, 13.194], [8.03, 4.114, 16.98], [6.662, 1.716, 12.095], [1.245, 0.156, 14.355], [9.639, 9.783, 16.18], [7.467, 2.608, 13.668], [9.158, 5.492, 17.141], [7.855, 7.236, 19.021], [7.116, 7.059, 14.028], [8.996, 2.866, 12.985], [2.66, 0.452, 19.248], [10.632, 3.516, 19.156], [1.306, 6.264, 15.206], [8.681, 8.293, 11.488], [6.602, 2.234, 17.318]]}, "run_times": ["melt and quench of 2 cells with the learned potential PET-MAD, 64 runs (172 atoms): 2,232 to 5,396 s each on 4 vCPUs (AMD EPYC, Intel Xeon).", "r²SCAN relaxation, 128 runs (172 atoms): 120 to 1,000 s each on 16 vCPUs (AMD EPYC, Intel Xeon).", "HSE06 single point, 4 runs (172 atoms): 479 to 562 s each on 16 vCPUs (AMD EPYC)."]}